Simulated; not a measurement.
{"material": "amorphous SiO₂/largely crystalline HfO₂ with an oxide layer of 50% Be and 50% La, at 3.6×10¹⁴ cations/cm²", "family": "thinner and thicker dipole layers between amorphous silica and largely crystalline hafnia", "design": {"dopant": "La", "codopant": "Be", "share": 50, "cations": 4}, "added_cations_1e14_per_cm2": {"Be": 1.81, "La": 1.81}, "method": "Learned potentials made this structure. NEP89 quenched the two films, and PET-MAD relaxed them, and then, with every mass set to 25 u, melted the middle of the stack at 5000 K, held it at 3200 K for 4.5 ps, cooled it to 1400 K in 9 ps and then to 100 K, and relaxed it. r²SCAN at 500 eV (PAW, Γ point, dipole correction) then relaxed it for up to 12 steps, towards 0.12 eV/Å. Atoms tagged 0 stayed where the potentials put them, and those tagged 2 moved as one body. The undoped stacks' and crystalline oxides' values were calculated beforehand in the DFT code, with the same PAW files. A threshold shift is the vacuum step of a blank, which is the same stack with a layer of HfO₂, less this stack's. The blank's layer has as many cations as this one. What HSE06 adds to the blank is taken from a blank with eight. No cell was tested for whether bonds still join the silica to the hafnia.", "check_against_measurements": "At this dose the method failed its check. With La, Al and Y, mean shifts from the blank were 0.165 V off, where predicting no shift gives 0.166, though the three came out in the measured order. From the stack with no layer, which wasn't the check's zero, they were 0.05 V off. The measured values were interpolated or scaled from other doses, and the other elements and quantities are unchecked at this one. No measured shift was compared for Be. Measured with La alone, in other stacks: −55 mV for each 10¹⁴/cm² (Suarez-Segovia et al., IEEE Electron Device Letters), and −0.35 V from a cap of unknown dose (Sato et al., VLSI Symposium 2008).", "limits": "There is no silicon channel, gate metal or fixed charge, and the layer was put at the interface by hand. The potentials have no explicit long-range electrostatics. PET-MAD's energies favour large dipoles more than r²SCAN's do, so it probably exaggerates differences between layers. The slab's free faces can set its gap. The melt's height is fixed by an assumed volume for each oxide, which the added thickness mostly repeats.", "note": "This is one small glass. Its step scatters from glass to glass by 0.6 to 1.2 V, depending on the layer, so only the mean of many is a prediction. A state's shares are as the DFT code divides it among the atoms, and another division would give other shares.", "zero_of_the_shifts": "The blank only adds HfO₂ to HfO₂, which should shift nothing, yet its vacuum step lies 0.21 ± 0.05 V from that of the stack with no layer, for an unknown cause. So the zero of these shifts is unsure by about that much, and those from the blank were mostly more negative than the measured ones.", "threshold_shift_of_all_cells_V": {"mean": -0.301, "standard_error": 0.077, "cells": 127, "mean_from_the_stack_with_no_layer": -0.089}, "r2SCAN": {"vacuum_step_hafnia_less_silica_eV": -0.841, "slab_gap_eV": 4.129, "highest_filled_state_shares": {"O": 0.96, "Si": 0.0, "Hf": 0.04, "Be": 0.0, "La": 0.0}, "lowest_empty_state_shares": {"O": 0.38, "Si": 0.01, "Hf": 0.52, "Be": 0.0, "La": 0.08}, "threshold_shift_V": -0.53, "largest_force_left_eV_per_angstrom": 0.08, "dopants": {"Be": {"effective_coordination_number": 2.93, "oxygen_bond_angstrom": 1.539, "share_of_its_oxygens_on_Si": 0.67, "share_of_its_oxygens_on_Hf": 0.5}, "La": {"effective_coordination_number": 4.81, "oxygen_bond_angstrom": 2.397, "share_of_its_oxygens_on_Si": 0.2, "share_of_its_oxygens_on_Hf": 0.9}}, "Si_O_Si_bridges": 42, "oxygens_on_one_Si": 12, "O_O_bonds": 0}, "structure_from_the_learned_potentials": {"cell_angstrom": [10.5, 10.5, 28.0], "elements": "O O O O O O O O O Si O O Si Si O Si Si Si O O O O O O O Si O O O O O Si O O O O O O O O O O Si Si Si O Si O O O Si O O O Si Si O O Si Si Si O Si O Si Si O O Si O Si Si O Hf O O O O O O O Hf Hf O O O Hf Hf O Hf O O O Hf Hf O Hf O O O Hf O O O O O O Hf O O O O Hf O O Hf O Hf Hf O O O O Hf O Hf O O O O O Hf O Hf Hf O Hf Hf O Hf O Hf O O Be La Be O O O O La O", "tags": "100100010010101110101101110110001101111000110010000000101110111110110000222121121221112121122211111112121211212221111122122112111222221221222122111111111", "positions_angstrom": [[1.73, 5.631, 10.172], [7.977, 2.748, 7.084], [0.426, 9.484, 7.666], [0.67, 8.185, 14.248], [2.584, 2.646, 5.956], [4.185, 0.449, 6.418], [9.515, 9.741, 5.48], [8.189, 8.313, 12.107], [2.039, 4.202, 7.983], [7.746, 1.691, 8.28], [1.67, 1.394, 13.676], [6.371, 1.012, 7.823], [3.223, 0.906, 9.617], [0.568, 9.525, 6.04], [5.989, 1.987, 14.489], [5.39, 5.539, 9.813], [1.168, 6.064, 11.621], [9.56, 9.828, 8.454], [6.576, 9.587, 10.521], [1.297, 8.131, 5.542], [8.278, 6.292, 10.316], [4.45, 2.003, 9.606], [8.597, 4.931, 5.842], [8.664, 5.856, 12.844], [7.167, 2.296, 9.721], [9.514, 4.438, 13.041], [0.085, 3.268, 6.454], [6.418, 5.516, 14.83], [5.444, 7.244, 10.141], [8.351, 9.051, 7.699], [9.152, 0.88, 8.284], [5.559, 10.349, 7.076], [8.895, 3.203, 12.252], [10.474, 7.15, 11.362], [2.138, 6.81, 7.718], [2.297, 1.208, 10.948], [9.302, 9.432, 10.012], [5.782, 2.049, 11.912], [0.527, 4.825, 12.457], [9.245, 4.48, 8.426], [2.243, 1.184, 8.109], [7.773, 6.522, 7.794], [8.928, 6.881, 11.65], [2.003, 8.22, 13.363], [9.147, 3.828, 6.918], [1.614, 5.299, 5.66], [4.936, 1.831, 13.263], [8.038, 7.598, 5.457], [1.598, 0.23, 5.707], [6.657, 4.666, 9.053], [1.607, 3.85, 6.464], [4.051, 5.562, 8.976], [10.165, 6.702, 6.822], [6.602, 9.758, 5.936], [5.716, 2.699, 10.435], [1.216, 6.734, 6.383], [9.478, 4.197, 14.64], [3.304, 8.525, 14.263], [5.238, 8.922, 9.848], [2.69, 1.112, 6.539], [6.187, 6.94, 15.453], [2.285, 6.897, 12.442], [8.096, 9.714, 11.088], [3.876, 9.898, 10.162], [2.454, 0.578, 12.465], [8.066, 5.465, 8.974], [5.264, 4.274, 10.879], [8.373, 0.462, 11.976], [8.619, 6.443, 6.421], [5.19, 9.317, 8.308], [2.451, 5.576, 8.731], [8.099, 9.102, 6.087], [5.56, 3.922, 20.726], [4.09, 7.422, 22.113], [2.794, 2.176, 22.488], [6.817, 3.422, 16.609], [5.237, 9.172, 22.539], [4.223, 6.012, 18.471], [8.999, 1.506, 14.259], [8.089, 3.924, 20.536], [7.688, 0.899, 16.656], [6.676, 5.672, 21.017], [1.426, 2.175, 21.013], [1.54, 2.028, 18.851], [6.784, 5.71, 18.902], [2.501, 0.334, 16.32], [1.427, 9.174, 21.011], [0.548, 3.648, 18.085], [10.488, 2.172, 22.54], [2.676, 0.338, 18.486], [4.797, 7.284, 16.283], [2.795, 9.177, 22.486], [2.794, 5.678, 22.487], [4.09, 0.422, 22.116], [7.692, 4.02, 18.4], [6.864, 2.07, 18.86], [5.683, 1.505, 17.07], [5.458, 10.12, 16.143], [9.325, 2.336, 18.226], [3.864, 3.01, 13.76], [5.252, 3.922, 15.121], [2.84, 7.424, 20.529], [1.299, 9.316, 18.909], [5.235, 5.672, 22.538], [4.425, 1.122, 18.451], [8.044, 5.675, 22.492], [6.916, 9.371, 18.66], [2.364, 2.41, 15.402], [0.31, 3.925, 20.727], [9.305, 9.573, 17.315], [0.311, 7.424, 20.726], [10.488, 9.174, 22.539], [9.341, 7.424, 22.119], [7.125, 7.382, 16.774], [1.809, 4.039, 16.595], [5.488, 7.499, 18.37], [9.34, 4.687, 17.518], [7.393, 9.373, 16.242], [4.089, 3.921, 22.117], [8.09, 0.424, 20.534], [4.032, 8.95, 18.17], [8.046, 2.176, 22.493], [8.092, 7.423, 20.534], [8.963, 2.692, 15.767], [1.272, 5.525, 18.685], [6.677, 2.174, 21.018], [4.144, 2.612, 16.348], [4.01, 0.525, 12.993], [2.052, 7.594, 16.747], [2.84, 0.424, 20.53], [5.562, 0.424, 20.726], [9.343, 0.422, 22.117], [0.311, 0.424, 20.722], [1.425, 5.675, 21.013], [2.884, 5.811, 17.096], [5.237, 2.173, 22.543], [6.678, 9.173, 21.016], [8.469, 0.526, 18.529], [5.564, 7.423, 20.725], [9.34, 3.923, 22.12], [8.046, 9.176, 22.491], [3.618, 9.018, 16.131], [2.837, 3.924, 20.532], [10.487, 5.674, 22.541], [7.743, 8.526, 13.654], [0.088, 7.629, 18.098], [8.668, 1.768, 12.734], [1.802, 9.598, 12.446], [0.37, 2.119, 16.13], [6.475, 8.131, 14.41], [8.553, 9.311, 14.641], [0.106, 10.291, 14.874], [3.767, 5.1, 15.474]]}, "structure_after_r2SCAN": {"cell_angstrom": [10.5, 10.5, 28.0], "elements": "O O O O O O O O O Si O O Si Si O Si Si Si O O O O O O O Si O O O O O Si O O O O O O O O O O Si Si Si O Si O O O Si O O O Si Si O O Si Si Si O Si O Si Si O O Si O Si Si O Hf O O O O O O O Hf Hf O O O Hf Hf O Hf O O O Hf Hf O Hf O O O Hf O O O O O O Hf O O O O Hf O O Hf O Hf Hf O O O O Hf O Hf O O O O O Hf O Hf Hf O Hf Hf O Hf O Hf O O Be La Be O O O O La O", "tags": "100100010010101110101101110110001101111000110010000000101110111110110000222121121221112121122211111112121211212221111122122112111222221221222122111111111", "positions_angstrom": [[1.721, 5.648, 10.14], [7.977, 2.748, 7.084], [0.426, 9.484, 7.666], [1.05, 8.012, 14.432], [2.584, 2.646, 5.956], [4.185, 0.449, 6.418], [9.515, 9.741, 5.48], [8.243, 8.19, 12.115], [2.039, 4.202, 7.983], [7.746, 1.691, 8.28], [1.96, 0.924, 13.808], [6.371, 1.012, 7.823], [3.228, 0.843, 9.638], [0.568, 9.525, 6.04], [6.366, 1.568, 14.264], [5.385, 5.51, 9.813], [1.221, 5.947, 11.63], [9.56, 9.828, 8.454], [6.618, 9.496, 10.515], [1.297, 8.131, 5.542], [8.366, 6.251, 10.318], [4.423, 1.966, 9.576], [8.597, 4.931, 5.842], [8.757, 5.706, 12.845], [7.167, 2.309, 9.698], [9.614, 4.284, 13.007], [0.085, 3.268, 6.454], [6.863, 4.936, 14.918], [5.465, 7.202, 10.138], [8.351, 9.051, 7.699], [9.152, 0.88, 8.284], [5.559, 10.349, 7.076], [8.859, 3.036, 12.383], [10.56, 7.091, 11.487], [2.138, 6.81, 7.718], [2.36, 1.035, 11.037], [9.325, 9.397, 10.01], [5.792, 1.968, 11.818], [0.547, 4.624, 12.271], [9.245, 4.48, 8.426], [2.243, 1.184, 8.109], [7.773, 6.522, 7.794], [9.008, 6.773, 11.681], [2.301, 7.951, 13.43], [9.147, 3.828, 6.918], [1.614, 5.299, 5.66], [5.163, 1.484, 13.193], [8.038, 7.598, 5.457], [1.598, 0.23, 5.707], [6.657, 4.666, 9.053], [1.607, 3.85, 6.464], [4.051, 5.562, 8.976], [10.165, 6.702, 6.822], [6.602, 9.758, 5.936], [5.696, 2.669, 10.391], [1.216, 6.734, 6.383], [9.86, 4.088, 14.603], [3.68, 8.133, 14.25], [5.266, 8.873, 9.839], [2.69, 1.112, 6.539], [6.606, 6.376, 15.506], [2.39, 6.586, 12.531], [8.125, 9.606, 11.113], [3.903, 9.834, 10.152], [2.665, 0.242, 12.47], [8.066, 5.465, 8.974], [5.244, 4.231, 10.852], [8.358, 0.33, 12.042], [8.619, 6.443, 6.421], [5.19, 9.317, 8.308], [2.451, 5.576, 8.731], [8.099, 9.102, 6.087], [5.956, 3.274, 20.834], [4.486, 6.774, 22.221], [3.191, 1.527, 22.596], [7.28, 2.813, 16.662], [5.633, 8.524, 22.647], [4.647, 5.426, 18.584], [9.302, 1.299, 14.295], [8.486, 3.276, 20.644], [8.087, 0.289, 16.852], [7.073, 5.024, 21.125], [1.822, 1.527, 21.121], [1.977, 1.366, 18.952], [7.223, 5.059, 18.986], [2.867, -0.206, 16.429], [1.823, 8.526, 21.119], [0.966, 2.944, 18.209], [10.884, 1.524, 22.648], [3.134, -0.336, 18.604], [5.229, 6.758, 16.353], [3.192, 8.529, 22.594], [3.19, 5.03, 22.595], [4.486, -0.226, 22.224], [8.117, 3.362, 18.546], [7.277, 1.46, 18.978], [6.094, 0.889, 17.247], [5.838, 9.567, 16.268], [9.805, 1.722, 18.698], [4.1, 2.529, 13.943], [5.69, 3.342, 15.215], [3.236, 6.776, 20.637], [1.682, 8.686, 19.018], [5.631, 5.023, 22.647], [4.822, 0.581, 18.61], [8.441, 5.027, 22.6], [7.226, 8.628, 18.818], [2.824, 1.798, 15.548], [0.706, 3.277, 20.835], [9.686, 8.968, 17.431], [0.707, 6.776, 20.834], [10.885, 8.526, 22.647], [9.737, 6.776, 22.227], [7.562, 6.788, 16.817], [2.356, 3.331, 16.804], [5.928, 6.919, 18.454], [9.717, 3.932, 17.498], [7.759, 8.812, 16.375], [4.485, 3.273, 22.225], [8.486, -0.224, 20.642], [4.382, 8.38, 18.234], [8.442, 1.528, 22.602], [8.488, 6.775, 20.642], [9.341, 2.605, 15.714], [1.627, 4.888, 18.763], [7.074, 1.526, 21.127], [4.654, 1.972, 16.393], [4.263, 0.182, 12.863], [2.483, 6.947, 16.799], [3.236, -0.224, 20.638], [5.958, -0.224, 20.834], [9.739, -0.226, 22.225], [0.708, -0.224, 20.83], [1.821, 5.027, 21.121], [3.297, 5.165, 17.257], [5.633, 1.525, 22.651], [7.074, 8.525, 21.124], [8.94, -0.022, 18.668], [5.96, 6.775, 20.833], [9.736, 3.275, 22.228], [8.442, 8.528, 22.599], [3.966, 8.389, 16.178], [3.234, 3.276, 20.64], [10.883, 5.026, 22.649], [7.903, 8.265, 13.696], [0.503, 7.015, 18.168], [8.726, 1.575, 12.851], [2.115, 9.228, 12.392], [0.601, 1.75, 16.279], [6.804, 7.576, 14.463], [8.756, 9.006, 14.68], [0.271, 10.025, 15.069], [4.25, 4.53, 15.659]]}, "run_times": ["melt and quench of 2 cells with the learned potential PET-MAD, 64 runs (153 atoms): 1,815 to 4,744 s each on 4 vCPUs (AMD EPYC, Intel Xeon).", "r²SCAN relaxation, 127 runs (153 atoms): 96 to 649 s each on 16 vCPUs (AMD EPYC, Intel Xeon).", "HSE06 single point, 4 runs (153 atoms): 370 to 755 s each on 16 vCPUs (AMD EPYC, Intel Xeon)."]}